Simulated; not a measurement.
{"material": "amorphous Zn₅₅Si₃₀Ga₁₅ oxide", "nominal_atomic_percent": {"Ga": 6.32, "O": 57.89, "Si": 12.63, "Zn": 23.16}, "how_its_cells_were_made": "The learned potential PET-MAD-S 1.6 cooled 6 melts of about 97 atoms (starting temperature 3400 to 4000 K) at 76 to 88 K/ps, with its pressure corrected to DFT's, to 45% of their starting temperature, and then to 300 K in a few ps. VASP, in r²SCAN+rVV10 without spin, then relaxed each glass's atoms and volume at 0 K. Springs kept the hot anions from pairing. So fast a quench leaves more disorder than a real glass has, and the composition may really crystallise or unmix.", "cell": "Number 6 of 6. One cell's values scatter about the glass's.", "atoms_in_the_cell": {"Ga": 6, "O": 55, "Si": 12, "Zn": 22}, "structure": {"method": "A learned potential's quench, last relaxed in r²SCAN+rVV10 by our DFT code.", "cubic_cell_side_angstrom": 10.562, "positions_angstrom": {"Ga": [[8.7, 4.44, 7.54], [5.73, 4.54, 3.67], [5.41, 10.52, 8.63], [7.14, 1.64, 0.16], [8.79, 5.38, 4.35], [9.13, 0.75, 1.71]], "O": [[9.44, 8.09, 6.72], [1.78, 6.76, 7.44], [7.27, 7.71, 1.35], [7.69, 1.91, 6.26], [4.34, 4.48, 2.38], [4.96, 0.29, 6.84], [6.0, 5.77, 10.52], [2.31, 5.86, 3.26], [9.91, 5.04, 2.97], [2.25, 9.44, 1.18], [6.1, 10.48, 3.82], [4.63, 5.4, 4.97], [0.73, 9.79, 9.79], [10.2, 1.34, 5.95], [3.76, 8.31, 6.14], [6.28, 1.53, 9.11], [0.42, 7.57, 0.96], [7.13, 4.92, 4.99], [4.63, 2.88, 6.79], [0.53, 7.38, 4.72], [8.61, 5.55, 0.45], [8.92, 8.21, 9.25], [3.91, 3.44, 10.0], [8.48, 7.26, 4.42], [9.61, 2.88, 7.9], [9.73, 9.64, 4.65], [2.43, 3.12, 3.58], [5.66, 7.85, 4.24], [2.57, 1.51, 7.59], [8.82, 2.34, 0.8], [6.96, 5.18, 2.36], [1.36, 9.62, 6.96], [1.41, 2.5, 9.72], [1.08, 0.82, 3.84], [3.38, 1.19, 5.09], [8.89, 0.28, 8.05], [2.0, 4.08, 1.23], [1.89, 5.09, 9.44], [7.12, 7.04, 7.38], [5.92, 2.73, 4.12], [3.38, 0.77, 2.61], [3.19, 7.48, 9.46], [4.72, 9.21, 1.66], [10.32, 10.0, 1.71], [5.94, 2.43, 1.24], [1.77, 4.05, 6.37], [2.95, 8.88, 3.68], [9.37, 5.95, 8.4], [6.88, 4.26, 7.9], [9.05, 1.28, 3.52], [7.6, 0.02, 0.96], [4.14, 5.49, 8.0], [6.04, 8.96, 9.31], [3.7, 10.18, 9.28], [9.56, 4.99, 5.97]], "Si": [[9.02, 1.55, 7.11], [2.51, 1.55, 3.8], [10.19, 0.62, 4.52], [8.62, 7.33, 7.91], [2.74, 4.43, 2.64], [3.33, 9.66, 2.34], [7.2, 6.12, 1.06], [2.32, 3.73, 10.23], [3.83, 1.46, 6.62], [9.67, 8.09, 5.1], [0.73, 9.18, 0.72], [2.76, 6.19, 8.58]], "Zn": [[5.28, 3.16, 8.64], [5.22, 4.12, 0.71], [6.42, 3.39, 6.07], [2.11, 0.68, 9.37], [5.93, 6.0, 8.56], [5.35, 1.43, 2.74], [5.01, 9.5, 5.24], [2.87, 8.81, 7.88], [1.95, 8.77, 5.4], [10.38, 9.67, 8.04], [3.81, 7.08, 4.4], [6.38, 8.79, 2.73], [7.59, 9.0, 10.41], [4.39, 8.62, 10.39], [0.6, 6.59, 2.74], [1.12, 2.88, 7.68], [3.55, 4.57, 6.28], [7.27, 1.27, 4.5], [9.95, 6.65, 10.2], [9.09, 4.03, 1.59], [6.51, 6.75, 5.51], [0.78, 5.68, 6.23]]}}, "density": {"method": "The volume that VASP's r²SCAN+rVV10 gave after the learned potential's quench.", "known_error": "It was 4% from the measured density (root mean square) in 45 oxide glasses and dense films.", "g_per_cm3": 4.33}, "thermal_conductivity": {"method": "Calculated by the harmonic theory of Allen and Feldman, in r²SCAN+rVV10 without spin, by our plane-wave PAW DFT code. That relaxed the cell's atoms again at its volume, to 0.003 eV/Å, and found its force constants by perturbation theory, at 500 eV and Γ. They were interpolated to 4×4×4 wavevectors, with the long-ranged forces of the Born charges. A mode's diffusivity sums its couplings to the others by the heat flux, and we gave that sum's delta function a Gaussian's standard deviation of 1.2 meV, which is four spacings of the lower half of the modes. The modes have Bose–Einstein statistics, and the structure is frozen at every temperature. Anharmonicity, the long free paths of sound waves, any electrons' heat and a film's interfaces are left out.", "known_error": "It usually reads low, and it failed its check on films. For about 55 bulk oxide glasses at room temperature, it gave a median 0.8 of the measured value, and 0.65 to 1.1 for eight in ten. About a quarter of those were measured as diffusivities, which we multiplied by our own heat capacities. For 19 oxide and nitride films the median was 0.8 too, but that range was 0.5 to 1.6, and it predicted the changes between one laboratory's films no better than assuming none. In–Zn and In–Ga–Zn oxides read 0.45 to 0.75, and no oxide of Hf or Zr could be checked. Other temperatures are nearly unchecked, and the cold values can be much lower still, as Si₃N₄'s was at 100 K.", "at_300_k_w_per_m_k": 0.718, "along_x_y_and_z_at_300_k_w_per_m_k": [0.62, 0.772, 0.762], "by_temperature_w_per_m_k": {"100 K": 0.427, "150 K": 0.548, "200 K": 0.626, "250 K": 0.68, "300 K": 0.718, "400 K": 0.767, "500 K": 0.795, "600 K": 0.813}}, "dielectric_response": {"method": "Perturbation theory in r²SCAN+rVV10 by our DFT code, on a shifted 2×2×2 mesh, with the ions' part from the harmonic modes at Γ. One soft mode can dominate that part in a cell.", "known_error": "These weren't themselves checked against measurements. In 356 oxide cells both constants were a median 2% above those of a method in VASP, whose static constant erred by about 25% against measured oxides. That one was 1.6 to 1.8 times too high for five of nine films with much La or Zr, and only 0.4 to 0.6 of the four highest measured constants, those of Nb₂O₅, SrTa₂O₆, LaLuO₃ and a bismuth borate.", "electronic_dielectric_constant": 3.18, "static_dielectric_constant": 9.39, "mean_born_charges_e": {"Ga": 2.73, "O": -1.84, "Si": 3.26, "Zn": 2.08}}, "run_times": ["r²SCAN+rVV10 relaxation, perturbation theory with a field and Allen–Feldman sums in our DFT code (95 atoms): 435 s on 16 vCPUs (AMD EPYC)."]}